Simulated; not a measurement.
{"fragment": "H", "formula": "H", "covered_by": "CN*, 2 in the cell, or 2.0 a nm²", "face": "Rh(111)", "about": "Part of a network of reactions for the thermal atomic layer deposition of Rh on itself. The slab was cut from the crystal at rev-vdW-DF2's lattice (a = 3.811 Å), and is 6.6 Å thick, with its lowest 50% of atoms held. In rev-vdW-DF2's tests of this slab with Cl, CO and an adatom, a finer k-mesh than the energies' moved an energy of adsorption by up to 0.01 eV (0.6%), a wider cell (where the site was the same) by 0.04 eV (2.1%), and more held layers by 0.06 eV (3.0%), where the percentages are of those energies' mean size. The clean slab has no moment in rev-vdW-DF2, but r²SCAN+rVV10 has a magnetic state that is 3 meV an atom lower, which isn't used.", "method": "Plane-wave PAW DFT in our DFT code. rev-vdW-DF2 made the structures and vibrations, from starts that learned potentials proposed, and r²SCAN+rVV10, optB88-vdW and RPBE are single points on those structures. optB88-vdW is close kin to rev-vdW-DF2, so their agreement shows little. RPBE has no dispersion, so it binds large fragments too weakly, to the slab and to each other. A star marks what is adsorbed. Energies are electronic, with no zero-point energy unless they say so. PET-MAD ran with D3 dispersion. The slab is Rh64, with its lowest 32 atoms held, in a cell of 1.01 nm² by 22.5 Å, with a dipole correction. Its k-mesh is 2×2 shifted for structures and 3×3 shifted for energies, which are extrapolated from a Gaussian smearing of 0.2 eV. Each energy had a search for lower electronic states. rev-vdW-DF2's also tested for a magnet, and the other methods have spin only where it found one. In a bond or a structure the slab's atoms are marked (s) and the layer's (l), and z is from the slab's highest atom under the layer alone. Atoms count as bonded within 1.22 times the sum of their covalent radii plus 0.1 Å, and hollows of different stacking aren't told apart. Wavenumbers are with the slab held still, so by the reduced mass the stretch of a bond to one of its atoms is too low, by up to about half where that atom is much the lighter. The layer is held still too, so the stretch of a heavy atom's bond to one of its light atoms can be several times too low. The layer's copies are spectators, and whatever the equation names is added to them. Every structure has that same count, which stay whole on the slab but are arranged anew, and its energy is taken against the layer alone, as its own search arranged it, which needn't be the lowest way. What is added can squeeze the spectators into the rest of a small cell, which can cost more than on a wide face at this coverage. Only a metal atom that is added, bare or in a complex, may bond to spectators, and not if one of its ligands is their like. Any other bond to one counts as another species, and so as another step. Whether such a layer would form, or last at a process's temperature, isn't tested here.", "the_layer_alone_in_rev-vdW-DF2": {"copies_by_their_bonds": {"C to 3 Rh; N to 2 Rh": 2}}, "known_errors": ["Against 9 binding energies of H, O and small molecules on Ru, Rh and Ir, derived from measurements, the mean absolute error was 0.33 eV (29% of the mean size) in rev-vdW-DF2, 0.49 (43%) in r²SCAN+rVV10, 0.33 (29%) in optB88-vdW and 0.29 (25%) in RPBE. In rev-vdW-DF2, all of them were too strong. RPBE's error is mostly that of NH₃ and two alkanes, which it binds too weakly or not at all. In rev-vdW-DF2, 7 differences between them of over 0.2 eV (0.61 on average) were 25% off, and 100% had the right sign. So rev-vdW-DF2 missed our pass mark (0.2 eV and 25%, with differences under 50% off and 85% right in sign). Trends between faces are barely tested. No measured case had a halogen, a precursor or a large ligand, or was on Mo or a compound.", "That check is of clean faces. Among spectators only two values were checked, water's binding among O on Ru and CO's barrier to burning among O on Rh (with 0.44 of a layer, against the measured 0.5), and the mean absolute error was 0.18 eV (20% of the mean size) in rev-vdW-DF2, 0.33 (37%) in r²SCAN+rVV10, 0.18 (21%) in optB88-vdW and 0.27 (30%) in RPBE. These are too few for a pass.", "A lower arrangement may exist. A fragment that is no step's reactant has seldom had such a start.", "Of 161 random states and tops on covered faces, a search twice as long from another seed found one lower by over 0.1 eV for 29 (18%), by 1.12 eV at most, and only a higher one for 25. It found one for 1 of the 2 that had none.", "In 14 random cases with no spin in the narrower cells, VASP's r²SCAN+rVV10 gave the saddles' heights over their two ends within 0.008 eV of this program's on average (1.0% of their mean size), and 0.04 eV at worst."], "search": "The learned potential PET-MAD relaxed 56 starts, and then 32 changes to the lowest. Another learned potential relaxed the lowest again. DFT relaxed 5 of the proposed structures.", "reaction": "0.5 H2(g) → H*", "its_energy_eV": {"covered": {"rev-vdW-DF2": -0.48, "r²SCAN+rVV10": -0.59, "optB88-vdW": -0.42, "RPBE": -0.33, "range": "0.26 eV, 57% of their mean size (0.17 eV without RPBE)", "signs": "agree"}, "clean": {"rev-vdW-DF2": -0.52, "r²SCAN+rVV10": -0.64, "optB88-vdW": -0.46, "RPBE": -0.37}}, "rise_from_the_clean_face_eV": {"rev-vdW-DF2": 0.04, "r²SCAN+rVV10": 0.04, "optB88-vdW": 0.04, "RPBE": 0.04, "range": "0.00 eV, of values near zero (0.00 eV without RPBE)", "signs": "agree"}, "in_rev-vdW-DF2": {"bonded": "H to 3 Rh", "bonded_on_the_clean_face": "H to 3 Rh", "bonds_to_the_slab_Å": {"H1–Rh(s)": [1.83, 1.84, 1.87]}, "bader_charge_e": -0.14, "work_function_eV": {"the_layer_alone": 5.87, "with_it": 5.88}, "wavenumbers_cm-1": "654 734 1100", "to_the_nearest_spectators_Å": ["H1–N(l) 5.13", "H1–N(l) 5.50"], "structure_Å": "H1 0.00 0.00 0.94; Rh(s) -0.02 1.57 -0.04; Rh(s) 1.33 -0.81 -0.03; Rh(s) -1.38 -0.81 -0.04; N(l) 4.64 -1.98 1.89; N(l) -4.70 2.71 1.89"}, "run_times": ["a search for a fragment's layers with the learned potential PET-MAD (96 atoms): 2,444 s on 16 vCPUs (AMD EPYC).", "anneals by molecular dynamics, and relaxations with a learned potential, and not DFT (68 atoms): 172 s on one shared H100.", "relaxations with a learned potential, and not DFT, 2 runs (68 to 69 atoms): 2 to 3 s each on one shared H100.", "rev-vdW-DF2 relaxation of a slab in our DFT code, 9 runs (68 to 69 atoms): 48 to 347 s each on 16 vCPUs (AMD EPYC).", "rev-vdW-DF2 single point on a slab in our DFT code, with a search for lower electronic states, 3 runs (68 to 69 atoms): 26 to 282 s each on 16 vCPUs (AMD EPYC).", "a search for a fragment's poses with the learned potential PET-MAD (65 atoms): 43 s on 16 vCPUs (AMD EPYC).", "a search for a fragment's poses among spectators with the learned potential PET-MAD (69 atoms): 178 s on 16 vCPUs (Intel Xeon).", "r²SCAN+rVV10 single point on a slab in our DFT code, with a search for lower electronic states, 2 runs (68 to 69 atoms): 99 to 186 s each on 16 vCPUs (AMD EPYC, Intel Xeon).", "optB88-vdW single point on a slab in our DFT code, with a search for lower electronic states, 2 runs (68 to 69 atoms): 40 to 249 s each on 16 vCPUs (AMD EPYC, Intel Xeon).", "RPBE single point on a slab in our DFT code, with a search for lower electronic states, 2 runs (68 to 69 atoms): 29 to 42 s each on 16 vCPUs (AMD EPYC).", "rev-vdW-DF2 force constants of an adsorbate by finite differences in our DFT code (69 atoms): 192 s on 16 vCPUs (Intel Xeon)."]}